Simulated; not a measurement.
{"formula": "ScMg2Pd2Zn2", "space_group": "C2/m", "property": "electric field gradients and quadrupole couplings", "method": {"name": "r²SCAN", "program": "our DFT code", "known_error": "In our tests on 74 crystals, 83 quadrupole couplings of various elements lay typically 10% from the measured ones, and within 25% four times in five, though small ones can be far off."}, "notes": ["The gradients are for atoms at rest. Vzz is the tensor's principal value of largest size. A coupling is the size of eQVzz/h, for the isotope's tabulated quadrupole moment Q (Stone, IAEA, INDC(NDS)-0833, 2021).", "The gradient at Pd is what is left of large parts that cancel. In our repeats of gradients over 0.3 × 10²¹ V/m² that passed our other checks, our DFT code's and VASP's sizes differed by over a quarter at 3 of 36 sites of Pd and 12 of 55 of Pt."], "caution": "Some of these results are doubtful; see the notes after them.", "structure": {"cell": {"a": 7.802, "b": 4.511, "c": 7.121, "beta": 111.67}, "sites": [["Sc", "2a", 0, 0, 0], ["Mg", "4i", 0.4255, 0, 0.2745], ["Pd", "4i", 0.2843, 0, 0.8559], ["Zn", "4i", 0.1537, 0, 0.4614]], "relaxed_in": "r²SCAN", "starting_structure": "a calculated one from the Alexandria database"}, "values": {"sites": {"Sc": {"Vzz_1e21_V_per_m2": 2.96, "asymmetry": 0.04, "Vzz_axis": "towards a neighbouring Zn", "isotope": "45Sc", "quadrupole_coupling_size_MHz": 15.8, "highest_NQR_line_MHz": 3.38}, "Mg": {"Vzz_1e21_V_per_m2": 0.06, "asymmetry": 0.5, "isotope": "25Mg", "quadrupole_coupling_size_MHz": 0.307, "highest_NQR_line_MHz": 0.088}, "Pd": {"Vzz_1e21_V_per_m2": -4.81, "asymmetry": 0.02, "isotope": "105Pd", "quadrupole_coupling_size_MHz": 76.8, "highest_NQR_line_MHz": 23.0}, "Zn": {"Vzz_1e21_V_per_m2": -1.76, "asymmetry": 0.02, "isotope": "67Zn", "quadrupole_coupling_size_MHz": 5.19, "highest_NQR_line_MHz": 1.56}}}, "ground_state": {"method": "r²SCAN", "program": "our DFT code", "energy_above_hull_meV_per_atom": 70, "magnetic_order": "none"}, "notes_on_the_results": {"notes": ["At Mg, Pd and Zn, a coarser mesh of k-points may change the gradient by up to a quarter, or by 0.04 × 10²¹ V/m² where it is small.", "The remaining notes are on the crystal's structure and ground state.", "The crystal's structure is within 0.1 Å of space group R-3m."]}, "run_times": {"this_property": ["Our DFT code, r²SCAN single point with electric field gradients, 2 runs (7 atoms): 14 s (1,568 k-points) and 29 s (3,564 k-points) on 16 vCPUs (AMD EPYC)."]}}